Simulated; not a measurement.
{"formula": "CaHfTi2O7", "space_group": "P-1", "property": "point defect", "of": {"defect": "La on Ca's site", "site": ["Ca", "2i", 0.2527, 0.4995, 0.4998]}, "method": {"name": "r²SCAN supercell at one k-point, searched from several starting structures in PBEsol, corrected for its size, and set against HSE06's band edges", "program": "VASP 6.6.1, with our DFT code for the band edges and the permittivity, and pydefect 0.10.1 for the correction"}, "notes": ["Charges from +1 to −1 were calculated, in a supercell of 132 atoms whose images lie 12.4 Å apart. There, at one mean-value k-point, away from Γ, VASP relaxed eleven defect structures with PBEsol, and then, with r²SCAN, the best at each charge that the defect held. A relaxation stops, often at its first step in the second functional, once it is predicted to gain under 4 meV more in the first or 8 meV in the second, and that gain is counted. One that runs out of steps may have up to 50 meV left. The size correction (after Kumagai and Oba) uses a static permittivity of 37 to 56 by axis. Of two sites it is on the one that is lowest at a charge of +1, by 0.06 eV in PBEsol. Its other charges were started only there, and on another site its levels may differ.", "Only the nearest neighbours are listed, so longer bonds may be left out. In such a compound of Ti, HSE06's gap may be too wide as well as too narrow, and the levels' depths err with it. The edges' error also passes into the formation energies of charged states, and of those with a shallow or localised carrier.", "The remaining notes are on the crystal's structure and ground state.", "In a wide-gap oxide of Ti, V, Nb, Ta, Mo or W, the gap in r²SCAN is typically 0 to 15% below the measured edge of absorption, by our tests."], "caution": "Some of these results are doubtful; see the notes after them.", "values": {"host_band_gap_eV": 4.63, "stable_charges": [1], "further_charges_may_be_stable": true, "transition_levels": [], "formation_energy_with_fermi_level_at_valence_band_top_eV": {"+1": -3.76}, "formation_energy_with_fermi_level_in_mid_gap_eV": -1.45, "growth_for_these_energies": {"favours_the_defect": "most", "chemical_potentials_from_elements_at_0_K_eV": {"La": -3.85, "Ca": -3.18}, "in_equilibrium_with": ["solid HfO₂ from the Materials Project", "solid LaTi₂O₅ (structure by analogy)"]}}, "structure": {"cell": {"a": 7.188, "b": 7.216, "c": 11.335, "alpha": 81.03, "beta": 80.87, "gamma": 60.64}, "sites": [["Ca", "2i", 0.0002, 0.2451, 0.0095], ["Ca", "2i", 0.2527, 0.4995, 0.4998], ["Hf", "2i", 0.2544, 0.9989, 0.4756], ["Hf", "2i", 0.4993, 0.7551, 0.9739], ["Ti", "2i", 0.0838, 0.4774, 0.2531], ["Ti", "2i", 0.1272, 0.8768, 0.2454], ["Ti", "2i", 0.3589, 0.6341, 0.7475], ["Ti", "2i", 0.374, 0.1287, 0.7515], ["O", "2i", 0.0381, 0.882, 0.4178], ["O", "2i", 0.0666, 0.2226, 0.7858], ["O", "2i", 0.0775, 0.838, 0.7825], ["O", "2i", 0.1111, 0.3256, 0.4015], ["O", "2i", 0.1655, 0.3927, 0.1032], ["O", "2i", 0.2111, 0.8764, 0.0706], ["O", "2i", 0.2444, 0.4458, 0.7219], ["O", "2i", 0.2991, 0.5553, 0.2784], ["O", "2i", 0.3397, 0.9248, 0.2933], ["O", "2i", 0.3774, 0.1166, 0.5823], ["O", "2i", 0.3798, 0.705, 0.5734], ["O", "2i", 0.3808, 0.1247, 0.9207], ["O", "2i", 0.3841, 0.5344, 0.9163], ["O", "2i", 0.4438, 0.8353, 0.792]], "relaxed_in": "r²SCAN", "starting_structure": "a guess, made by putting other elements into another crystal's structure, and relaxing or resizing it with learned potentials"}, "ground_state": {"method": "r²SCAN", "program": "our DFT code", "energy_above_hull_meV_per_atom": 0, "magnetic_order": "none"}, "notes_on_the_results": {"notes": ["Aligned by the mean electrostatic potential, HSE06's valence-band top lies 0.68 eV below r²SCAN's, and its conduction-band bottom 0.56 eV above r²SCAN's, whose gap is 3.39 eV with the supercell's settings. These values leave out spin–orbit coupling, which hardly changes the ground state's gap. Unless it is said below, a deep level stays put while those edges move, so its depth changes by that edge's shift.", "It isn't known whether the defect can turn negative.", "At a charge of +1, it has 8 O at 2.42 to 2.52 Å, where Ca had 8 O at 2.39 to 2.52 Å. At a charge of 0 the defect has the localised electron. 78% of its orbital is on one Ti. The Ti's 6 bonds to O, of 1.87 to 2.11 Å, lengthen by between 0.02 and 0.11 Å.", "The following capture's numbers are only for information, and aren't settled, since the energy of one of its two charges isn't. At a charge of 0 the defect can capture a hole from the valence-band top, which frees 3.96 eV. The atoms then move, by 1.3 amu^½ Å in mass-weighted distance, and give 0.72 eV to phonons, so the emission peaks at 3.24 eV. Of that relaxation, 0.27 eV is the correction for the cell's size, mostly for the ions' polarisation beyond it. The motion and its forces are only those within the cell. By the forces that set off that motion, the phonons' mean energy is 84 meV, and so the Huang–Rhys factor is 8.6. That makes the band 0.58 eV wide at half its height in the cold, and 0.60 eV at 300 K. The two states' parabolas cross 3.6 eV up, which is the classical barrier to capture without light. Any error in HSE06's gap passes into these energies.", "Where La has a partly filled d or f shell, its levels are less sure, since r²SCAN misplaces such a shell. At a charge of −1 the extra electrons spread widely from each of the search's usual starting structures that settled in PBEsol, whose conduction band lies too low. So four distorted starting structures were relaxed again at a k-point where that band lies 0.08 eV higher. None gave a settled structure with those electrons localised in the gap. A DX centre isn't ruled out.", "An electron traps itself beside it by 0.67 eV, and in the perfect crystal by 0.59 eV, so the defect hardly binds it, and the energy and levels at a charge of 0 aren't counted.", "These numbers aren't settled, and are only for information. With the Fermi level at the valence-band top, the formation energy came out at 0.20 eV at a charge of 0. A localised carrier's energy is from an orbital of the distorted cell without it, and moves with its band edge from r²SCAN to HSE06. Counted from the valence-band top, the runs put the level (+1/0) at 3.96 eV.", "O₂ is taken as no richer than at 1000 K and 1 bar, and all else is at 0 K. With the Fermi level less than 3.76 eV above the valence-band top its energy is below zero, so it would form until it had pushed the Fermi level back."], "on_the_method": {"known_error": "Twenty donors' levels were 0.15 eV from measured ones on average, but the seven deeper than 0.1 eV were 0.4 off and the worst 1.4; formation energies were 0.5 eV off for Schottky and Frenkel pairs, nearly all in halides, and a like calculation of neutral oxygen vacancies was 0.8 eV off."}}, "run_times": {"this_property": ["Our DFT code, r²SCAN single point (44 atoms, 24 k-points): 7 s on 16 vCPUs (AMD EPYC).", "Our DFT code, HSE06 single point with band energies (44 atoms, 12 k-points, bands at 5 k-points): 4.2 min on 16 vCPUs (AMD EPYC).", "Our DFT code, r²SCAN single point with band energies (44 atoms, 48 k-points, bands at 4 k-points): 13 s on 16 vCPUs (AMD EPYC).", "Our DFT code, r²SCAN DFPT Γ-point phonons, permittivity and Born charges with their ground state (44 atoms, 24 k-points, further k-points of its own for the field's response): 12 min on 16 vCPUs (Intel Xeon).", "pydefect, finite-size charge corrections, 18 runs: 1 to 4 s each on 4 vCPUs, summing to 41 s.", "Its runs, timed or not, include those on the perfect crystal, and any on an element, but not those behind its hull of competing phases."]}}